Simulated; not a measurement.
{"formula": "CdRhPuO6", "space_group": "P-31c", "property": "effective masses", "method": {"name": "r²SCAN without spin–orbit coupling or phonons, as the bare bands' conductivity masses, averaged over each edge's carriers at 300 K", "program": "The DFT code and BoltzTraP2 26.3.1", "known_error": "We have no test on magnets or on bands as narrow as its electrons', whose masses depend strongly on the functional, and whose real carriers often hop as small polarons."}, "notes": ["A carrier's mass is the harmonic mean over directions.", "The distance to the next band is the least at one k-point, among the states within 0.1 eV of the edge.", "The moments are held in their order, which a real crystal may have lost at 300 K. Another order, even of nearly the same energy, can halve or double a heavy mass.", "Values are capped at 50 mₑ. A heavier mass is only rough, and the interpolation's noise can make it far too light.", "In reality an actinide's 5f bands are much changed by spin–orbit coupling and by correlation, which are left out, so the figures for any edge that is made of them are only a rough guide.", "The remaining notes are on the crystal's structure and ground state.", "A partly filled 5f shell has several states in r²SCAN, and a calculation can end in one that is up to 0.1 eV per atom above the lowest, with another gap and another ranking of the magnetic orders.", "r²SCAN puts the filled 5f levels of plutonium too high and the empty ones too low, so the real gap may be much wider than r²SCAN's, as it was by 1.5 to 2 eV in our tests of three dioxides.", "With spin–orbit coupling a gap in r²SCAN is usually too narrow, so it needn't be nearer the real one than the gap without.", "r²SCAN can choose the wrong magnetic order, or give one to a crystal that really has none."], "caution": "Some of these results are doubtful; see the notes after them.", "values": {"electron_mass_mₑ": 7.4, "electron_masses_by_direction_mₑ": {"in the ab plane": 5.0, "along c": "over 50"}, "electron_density_of_states_mass_mₑ": 16, "effective_density_of_conduction_states_at_300_K_per_cm3": 1.6e+21, "conduction_bottom_at": "M", "distance_to_the_next_conduction_band_of_its_spin_eV": 0.03, "hole_mass_mₑ": 3.0, "hole_masses_by_direction_mₑ": {"in the ab plane": 2.7, "along c": 3.6}, "hole_density_of_states_mass_mₑ": 5.3, "effective_density_of_valence_states_at_300_K_per_cm3": 3.1e+20, "valence_top_at": "Γ", "distance_to_the_next_valence_band_of_its_spin_eV": 0.0}, "structure": {"cell": {"a": 5.188, "c": 9.977}, "sites": [["Cd", "2b", 0, 0, 0], ["Rh", "2c", "1/3", "2/3", 0.25], ["Pu", "2d", "2/3", "1/3", 0.25], ["O", "12i", 0.0025, 0.3524, 0.138]], "relaxed_in": "r²SCAN", "starting_structure": "a calculated one from the Alexandria database"}, "ground_state": {"method": "r²SCAN", "program": "dft", "energy_above_hull_meV_per_atom": 56, "magnetic_order": "antiferromagnetic", "kind_of_order_is_decided_in_this_method": false}, "notes_on_the_results": {"notes": ["Electrons, whose edge lies at M: 4.95 mₑ in the ab plane and 6900 along c, with a harmonic mean of 7.43. Their density-of-states mass, with all bands and valleys, is 16.2 mₑ. At the edge's own wavevector, the next band of its spin lies 0.22 eV higher. Among the states within 0.1 eV of the edge, that vertical distance falls to about 0.03 eV.", "Two bands of one spin meet at the valence top, to within 5 meV.", "HSE06 puts the conduction bottom at L, so the electrons' masses may differ from these.", "The gap of these bands, 0.70 eV, is well under HSE06's, 1.70, so their edges may be other states than the real ones, or have other shapes.", "The remaining notes are on the crystal's structure and ground state.", "The ground state's moments on plutonium are the spins alone, without the orbital moments that spin–orbit coupling brings. The real moments on plutonium, and their order, may be quite different, or they may vanish.", "The magnetic order is undecided, since the lowest states are too close to rank with confidence."]}, "run_times": {"this_property": ["r²SCAN single point with band energies, 5 runs (18 atoms, 196 k-points, spin-polarised): from 51 s (bands at 25 k-points) to 4.3 min (bands at 320 k-points) on 16 vCPUs (Intel Xeon), summing to 13 min.", "BoltzTraP2, band interpolation and Boltzmann transport (18 atoms, 22 bands, 233 irreducible k-points): 12 s on 4 vCPUs (AMD EPYC).", "Together these used 3.5 vCPU-hours."]}}